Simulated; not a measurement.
{"formula": "In10RhS10", "space_group": "Pbam", "property": "Bader charges", "method": {"name": "r²SCAN+rVV10, with Bader's analysis of the density", "program": "our DFT code", "known_error": "In our tests on over 100 crystals, our DFT code's and VASP's mean charges of an element differed by 0.01 e in the median, and by about 0.3 e at most, in perchlorates, where our DFT code's match a calculation with all the electrons."}, "notes": ["Sites are numbered by element in the order of the structure's list, and are given only where an element's atoms differ by 0.05 e or more.", "A Bader charge is not an oxidation state: in a salt it's usually smaller, and in an alloy it also counts how the atoms share the space.", "Our own script averages the atoms' charges, and gives any maximum of the density on a bond between two like atoms of a non-metal or metalloid to those atoms.", "Electrons between the atoms, as in an electride, count as an atom's unless the density has a maximum there.", "The remaining notes are on the crystal's structure and ground state.", "r²SCAN+rVV10 can give a metal moments that are too large, or that the real one lacks, and can choose the wrong order."], "caution": "The crystal's structure or ground state is in some doubt; see the notes after the results.", "values": {"mean_charges_e": {"In": 1.06, "Rh": -0.95, "S": -0.96}, "charges_of_unlike_sites_e": {"In1": 1.17, "In2": 0.93, "In3": 1.34, "In4": 0.93, "S1": -0.96, "S2": -1.0, "S3": -0.98, "S4": -0.94}, "mean_basin_volumes_Å3": {"In": 20.7, "Rh": 22.7, "S": 28.1}}, "structure": {"cell": {"a": 11.362, "b": 11.862, "c": 7.585}, "sites": [["In", "4e", 0, 0, 0.2227], ["In", "4g", 0.1464, 0.3368, 0], ["In", "4h", 0.137, 0.277, 0.5], ["In", "8i", 0.1255, 0.5827, 0.2495], ["Rh", "2c", 0, 0.5, 0], ["S", "4g", 0.1169, 0.882, 0], ["S", "4h", 0.0802, 0.7234, 0.5], ["S", "4h", 0.2286, 0.4603, 0.5], ["S", "8i", 0.1625, 0.1681, 0.2259]], "relaxed_in": "r²SCAN+rVV10", "starting_structure": "a calculated one from the Open Quantum Materials Database"}, "ground_state": {"method": "r²SCAN+rVV10", "program": "our DFT code", "energy_above_hull_meV_per_atom": 66, "magnetic_order": "ferromagnetic", "kind_of_order_is_decided_in_this_method": false}, "notes_on_the_results": {"notes": ["The remaining notes are on the crystal's structure and ground state.", "The magnetic order is undecided, since a rougher run with opposed spins, which are slight within the atomic spheres, ended near or below parallel spins and wasn't followed up."]}, "run_times": {"this_property": ["Our DFT code, r²SCAN+rVV10 single point with Bader charges (42 atoms, 90 k-points, spin-polarised): 5.1 min on 16 vCPUs (Intel Xeon)."]}}